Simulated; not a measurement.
{"material": "amorphous Ga₂₆Ge₁₂Se₆₂", "nominal_atomic_percent": {"Ga": 26.0, "Ge": 12.0, "Se": 62.0}, "how_its_cells_were_made": "A learned potential (a NEP) cooled 6 melts of about 100 atoms (starting temperature 1200 K) at 0.7 K/ps, under 0.3 GPa, and another, PET-MAD, annealed them. VASP, in r²SCAN+rVV10 without spin, then relaxed each glass's atoms and volume at 0 K. The melts were cooled under a load, which was chosen to bring six trial glasses near their measured densities. So fast a quench leaves more disorder than a real glass has, and the composition may really crystallise or unmix.", "cell": "Number 6 of 6. One cell's values scatter about the glass's.", "atoms_in_the_cell": {"Ga": 26, "Ge": 12, "Se": 62}, "structure": {"method": "A learned potential's quench, last relaxed in r²SCAN+rVV10 by our DFT code.", "cubic_cell_side_angstrom": 14.041, "positions_angstrom": {"Ga": [[1.17, 6.5, 12.0], [8.18, 11.33, 5.61], [12.56, 1.39, 2.0], [1.61, 13.36, 4.7], [7.72, 8.73, 13.83], [1.55, 2.9, 3.35], [13.97, 12.24, 6.93], [3.65, 12.29, 11.09], [11.15, 10.28, 13.11], [8.36, 10.57, 2.12], [4.67, 4.57, 11.94], [4.66, 1.93, 4.45], [8.6, 7.84, 10.58], [13.14, 7.14, 4.87], [6.33, 5.94, 8.92], [4.81, 4.88, 5.44], [11.58, 3.95, 3.56], [11.22, 1.37, 9.66], [9.26, 1.88, 0.9], [4.51, 9.73, 9.36], [7.41, 3.04, 3.32], [3.97, 7.54, 13.24], [9.38, 7.83, 7.12], [4.05, 4.75, 1.99], [13.87, 9.07, 1.45], [4.84, 11.15, 0.6]], "Ge": [[10.45, 10.96, 8.89], [13.73, 3.65, 10.48], [3.18, 13.36, 7.96], [3.01, 1.87, 10.1], [1.37, 9.62, 9.25], [8.46, 1.58, 11.99], [13.17, 6.44, 8.14], [5.51, 0.9, 13.4], [13.26, 12.61, 0.59], [9.33, 5.8, 4.2], [10.06, 13.69, 7.31], [5.16, 11.63, 3.66]], "Se": [[6.68, 0.15, 11.44], [8.13, 5.08, 2.33], [11.85, 8.1, 6.93], [5.41, 11.91, 9.52], [7.33, 8.47, 2.07], [12.99, 1.52, 11.18], [3.66, 10.31, 2.51], [2.72, 9.98, 11.18], [11.87, 8.45, 0.37], [13.84, 11.33, 9.15], [2.06, 0.44, 2.48], [8.89, 6.19, 8.8], [6.3, 4.05, 10.34], [3.72, 12.93, 13.4], [4.52, 1.4, 8.4], [12.61, 12.05, 12.43], [11.61, 13.27, 2.15], [8.88, 10.94, 13.71], [4.15, 13.58, 4.87], [2.94, 9.21, 7.59], [5.2, 2.54, 2.19], [3.48, 2.49, 12.38], [1.68, 7.73, 13.98], [0.89, 0.42, 6.73], [10.04, 0.38, 13.25], [0.52, 5.87, 6.37], [10.64, 9.3, 10.63], [5.99, 10.39, 5.42], [11.96, 4.73, 9.23], [13.34, 2.34, 4.13], [1.76, 4.27, 1.51], [5.46, 9.5, 12.98], [0.73, 11.22, 4.97], [11.33, 3.29, 1.22], [11.51, 1.44, 7.27], [6.49, 3.03, 5.61], [8.48, 10.06, 7.8], [3.38, 6.47, 11.06], [0.69, 8.08, 3.44], [5.29, 5.66, 0.02], [7.97, 13.62, 6.35], [1.89, 13.79, 10.24], [10.13, 3.99, 5.48], [6.57, 12.42, 1.89], [8.71, 1.09, 3.05], [9.79, 10.98, 3.93], [8.78, 6.93, 12.72], [4.65, 6.23, 7.33], [0.88, 11.21, 1.34], [4.55, 6.33, 3.64], [13.88, 4.68, 12.57], [0.51, 0.77, 0.62], [6.17, 8.09, 10.13], [8.1, 7.48, 5.2], [11.51, 6.41, 3.21], [2.8, 3.1, 5.4], [11.44, 11.73, 6.72], [9.18, 2.48, 9.92], [1.62, 3.56, 9.11], [9.82, 13.12, 9.71], [14.0, 7.77, 10.06], [7.75, 3.19, 13.57]]}}, "density": {"method": "The volume that VASP's r²SCAN+rVV10 gave after the learned potential's quench.", "known_error": "It was about 4% under the measured density in 32 chalcogenide glasses and films.", "g_per_cm3": 4.55}, "thermal_conductivity": {"method": "Calculated by the harmonic theory of Allen and Feldman, in r²SCAN+rVV10 without spin, by our plane-wave PAW DFT code. That relaxed the cell's atoms again at its volume, to 0.003 eV/Å, and found its force constants by perturbation theory, at 420 eV and Γ. They were interpolated to 4×4×4 wavevectors, with the long-ranged forces of the Born charges. A mode's diffusivity sums its couplings to the others by the heat flux, and we gave that sum's delta function a Gaussian's standard deviation of 0.44 meV, which is four spacings of the lower half of the modes. The modes have Bose–Einstein statistics, and the structure is frozen at every temperature. Anharmonicity, the long free paths of sound waves, any electrons' heat and a film's interfaces are left out.", "known_error": "It usually reads low, and it failed its check on changes. For about 35 chalcogenide glasses and films at room temperature, it gave a median of about 0.75 of the measured value, and 0.6 to 1.15 for eight in ten. Most bulk selenides read about 0.7, as did Ge₂Sb₂Te₅, the best-measured film, while one laboratory's films and two Te-rich glasses mostly read high. It followed the changes among bulk Ge–Ga–Se glasses, but among like tellurides it did worse than assuming none. Other temperatures are unchecked, and many such glasses soften or crystallise below 600 K.", "at_300_k_w_per_m_k": 0.198, "along_x_y_and_z_at_300_k_w_per_m_k": [0.196, 0.199, 0.198], "by_temperature_w_per_m_k": {"100 K": 0.17, "150 K": 0.185, "200 K": 0.192, "250 K": 0.196, "300 K": 0.198, "400 K": 0.2, "500 K": 0.201, "600 K": 0.202}}, "dielectric_response": {"method": "Perturbation theory in r²SCAN+rVV10 by our DFT code, on one shifted k-point, with the ions' part from the harmonic modes at Γ. One soft mode can dominate that part in a cell.", "known_error": "These weren't checked against measurements, and defect levels in a quenched cell's gap can inflate them. In 99 chalcogenide cells the electronic constant was a median 6% above that of a method in VASP, and the static one 9%.", "electronic_dielectric_constant": 6.8, "static_dielectric_constant": 11.0, "mean_born_charges_e": {"Ga": 2.46, "Ge": 2.51, "Se": -1.52}}, "run_times": ["r²SCAN+rVV10 relaxation, perturbation theory with a field and Allen–Feldman sums in our DFT code (100 atoms): 3,435 s on 16 vCPUs (AMD EPYC)."]}